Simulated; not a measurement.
{"formula": "CoSb3", "space_group": "Im-3", "property": "the band gap in the modified Becke–Johnson potential, a semilocal stand-in for a hybrid", "method": {"name": "the mBJ potential, starting from the crystal as relaxed in r²SCAN", "program": "VASP 6.6.1", "run_in": "mBJ", "in_general": "Tran and Blaha's potential (2009) is made for gaps. It is self-consistent on the ground state's structure and magnetic order, without spin–orbit coupling. In our tests against measured gaps, it erred by 0.2 eV without bias for 29 common s–p semiconductors, where r²SCAN was 0.55 too low. mBJ averaged 0.7 too low for wide-gap insulators, 0.4 for empty d shells and 1.3 for copper(I). Open d shells can be far off. VASP gives the potential and its levels, and our own scripts find the band edges.", "caveats": ["The authors of mBJ fitted its two parameters to the measured band gaps of 23 solids, and this crystal may have been among them."]}, "values": {"band_gap_in_mBJ_in_eV": 0.39, "excess_of_the_least_direct_gap_over_the_band_gap_in_mBJ_in_eV": 0}, "structure": {"cell": {"a": 9.056}, "sites": [["Co", "8c", 0.25, 0.25, 0.25], ["Sb", "24g", 0, 0.1586, 0.334]], "relaxed_in": "r²SCAN", "starting_structure": "a measured one from the Crystallography Open Database"}, "notes_on_the_results": {"notes": ["Band gap in mBJ, by VASP, on the structure that r²SCAN gave: 0.39 eV, direct, at Γ.", "The potential's strength c, which follows from the cell's mean of |∇ρ|/ρ, is 1.19. Becke and Johnson's own potential has c = 1.", "Band gap in r²SCAN itself, by our DFT code in the ground state: 0.43 eV, direct, at Γ."]}, "run_times": {"this_calculation": ["VASP, mBJ ground state and band-edge search (16 atoms, 4×4×4 k-mesh): 7.6 min on 16 vCPUs (AMD EPYC)."]}}